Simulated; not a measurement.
{"formula": "CsLi2AcSb2", "space_group": "P-3m1", "property": "spin–orbit splittings at the band edges", "method": {"name": "r²SCAN with spin–orbit coupling", "program": "dft", "known_error": "In our tests on 11 semiconductors with no atom heavier than tellurium, r²SCAN's split-off energies were typically 5% under the measured ones (in Carrier and Wei, arXiv:cond-mat/0403409), while its gaps are usually too narrow, and its spin splittings have had only one test against measurement (Sakano et al., arXiv:1205.3005)."}, "notes": ["The bands, and so the gap, were made self-consistent with spin–orbit coupling, with no atom moved.", "The crystal has an inversion, which with time reversal keeps every level twofold, so no band's spins are split.", "The remaining notes are on the crystal's structure and ground state.", "Without spin–orbit coupling, a narrow gap in r²SCAN+rVV10 of a compound of Sb, Te, Hg or Tl can be too wide as well as too narrow.", "With spin–orbit coupling a gap in r²SCAN+rVV10 is usually too narrow, so it needn't be nearer the real one than the gap without."], "values": {"r²SCAN_gap_without_the_coupling_eV": 1.09, "r²SCAN_gap_with_the_coupling_eV": 0.9, "valence_top_at": "Γ", "conduction_bottom_at": "M", "valence_split_off_energy_eV": 0.62, "valence_spin_splitting_meV": 0, "valence_spin_splitting_coefficient_α_eV_Å": 0, "conduction_spin_splitting_meV": 0, "conduction_spin_splitting_coefficient_α_eV_Å": 0}, "structure": {"cell": {"a": 4.835, "c": 9.88}, "sites": [["Cs", "1a", 0, 0, 0], ["Li", "2d", "1/3", "2/3", 0.2724], ["Ac", "1b", 0, 0, 0.5], ["Sb", "2d", "1/3", "2/3", 0.7026]], "relaxed_in": "r²SCAN+rVV10", "starting_structure": "a calculated one from the Alexandria database"}, "ground_state": {"method": "r²SCAN+rVV10", "program": "dft", "energy_above_hull_meV_per_atom": 0, "magnetic_order": "none"}, "notes_on_the_results": {"notes": ["Without the coupling, the valence edge at Γ has three levels within 197 meV. With it, the second pair of levels there lies 126 meV lower than the first, and the third 703 meV lower. That fits one threefold level which the crystal field has split, with a split-off energy of 618 meV, though the levels' orbitals weren't examined.", "Without the coupling, the conduction edge isn't a threefold level that lies clear of the other bands, so it gets no split-off energy."]}, "run_times": {"this_property": ["r²SCAN single point, 2 runs (6 atoms): 8 s (75 k-points) and 14 s (243 k-points) on 4 vCPUs (Intel Xeon).", "r²SCAN single point with band energies, 2 runs (6 atoms, 75 k-points): 9 s (bands at 22 k-points) and 18 s (bands at 69 k-points) on 4 vCPUs (Intel Xeon).", "r²SCAN+SOC single point with band energies (6 atoms, 75 k-points, with a search for the band edges over many further k-points): 86 s on 16 vCPUs (Intel Xeon).", "Together these used 26 vCPU-minutes."]}}